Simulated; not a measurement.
{"formula": "NiPd5", "space_group": "R32", "property": "magnetic moments under pressure", "method": {"name": "r²SCAN, from cells of slightly less and more volume with the shape and atoms relaxed, at 0 K", "program": "dft", "known_error": "In our tests of r²SCAN on three strongly magnetic metals, the net moment's fall with pressure was within 12% of the measured one in two of them, but three times too small in YFe₂, and in 29 crystals whose d ln m/d ln V was 1 or more, another meta-GGA found no magnetic order in half, and typically differed by a factor of two in the rest."}, "notes": ["The remaining notes are on the crystal's structure and ground state.", "r²SCAN can give a metal moments that are too large, or that the real one lacks, and can choose the wrong order."], "caution": "The crystal's structure or ground state is in some doubt; see the notes after the results.", "structure": {"cell": {"a": 4.696, "c": 13.627}, "sites": [["Ni", "3a", 0, 0, 0], ["Pd", "6c", 0, 0, 0.3331], ["Pd", "9e", 0.3354, 0, 0.5]], "relaxed_in": "r²SCAN", "starting_structure": "a calculated one from the Alexandria database"}, "values": {"log_moment_slope_with_log_volume": 0.16, "hydrostatic_bulk_modulus_GPa": 180}, "ground_state": {"method": "r²SCAN", "program": "dft", "energy_above_hull_meV_per_atom": 58, "magnetic_order": "ferromagnetic", "kind_of_order_is_decided_in_this_method": false}, "notes_on_the_results": {"notes": ["With 2% less and more volume (steps of 0.02 in ln V), and the shape and atoms relaxed, in the same magnetic order, the pressure changes by +3.79 and −3.40 GPa, which is a bulk modulus of 180 GPa. Each 1% of volume changes a by 0.32% and c by 0.37%.", "The integral of the spin density's size, which is 0.51 μB per atom, changes by −0.35% when squeezed and by +0.31% when stretched, so d ln m/d ln V is 0.16. The net moment changes by −0.007 and +0.006 μB per formula unit.", "The remaining notes are on the crystal's structure and ground state.", "Another structure of this formula, one from Alexandria in space group P4/mmm, lies 54 meV per atom below the crystal.", "The magnetic order is undecided, since the lowest states are too close to rank with confidence."]}, "run_times": {"this_property": ["r²SCAN relaxation in a fixed cell, 7 runs (6 atoms, 11×11×11 k-mesh, spin-polarised): from 73 s (1 step) to 2.4 min (2 steps) on 16 vCPUs (Intel Xeon), summing to 13 min."]}}